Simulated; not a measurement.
{"formula": "Cd2MnNbO6", "space_group": "C2/m", "property": "band gap", "method": {"name": "HSE06, without phonons or spin–orbit coupling", "program": "dft", "known_error": "In our tests on 44 magnetic insulators of 3d metals, HSE06 missed the measured gap, mostly an edge of absorption, by 0.7 eV on average, and was usually too wide."}, "notes": ["Whether the gap is direct is judged in the zone of the magnetic cell, which is twice as large as the crystal's primitive cell and folds its bands.", "Excitations within a partly filled d shell can absorb light far below this gap.", "The remaining notes are on the crystal's structure and ground state.", "r²SCAN+U can choose the wrong magnetic order, or give one to a crystal that really has none."], "caution": "The crystal's structure or ground state is in some doubt; see the notes after the results.", "structure": {"cell": {"a": 9.594, "b": 5.469, "c": 5.287, "beta": 122.45}, "sites": [["Cd", "4i", 0.2494, 0, 0.776], ["Mn", "2a", 0, 0, 0], ["Nb", "2d", 0, 0.5, 0.5], ["O", "4i", 0.2706, 0, 0.3922], ["O", "8j", 0.0635, 0.2445, 0.8182]], "relaxed_in": "r²SCAN+U (U = 1.7 eV on Mn)", "starting_structure": "a calculated one from the Alexandria database"}, "values": {"band_gap_eV": 2.68, "gap_type": "indirect", "least_direct_gap_eV": 2.92, "sizes_of_the_largest_moments_within_atomic_spheres_μB": {"Mn": 3.33}}, "ground_state": {"method": "r²SCAN+U", "program": "dft", "energy_above_hull_meV_per_atom": 37, "band_gap_eV": 1.29, "magnetic_order": "antiferromagnetic"}, "notes_on_the_results": {"notes": ["The remaining notes are on the crystal's structure and ground state.", "In rougher runs, whose k-points may differ, another magnetic order lies only 1.7 meV per Mn above the one that is given, and has a gap in r²SCAN+U that is about 0.5 eV wider."]}, "run_times": {"this_property": ["HSE06 single point with band energies (20 atoms, 32 k-points, bands at 1 k-point, spin-polarised): 65 s on 16 vCPUs (Intel Xeon)."]}}